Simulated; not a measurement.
{"formula": "ScTiIn", "space_group": "Cmcm", "property": "magnetocrystalline anisotropy and orbital moments", "method": {"name": "r²SCAN with spin–orbit coupling, in the projected form, by second variation, summed by tetrahedra", "program": "dft", "known_error": "On 20 ferromagnetic metals in our tests, given their measured structures and orders, it had the measured easy direction for 16 and the anisotropy constant within a factor of two for 10, but another order can reverse its sign. r²SCAN has no unique form for spins that can tilt. On 60 random magnets with small cells, in the DFT code but with smearing, older PAW data and coarser k-meshes, the spin–orbit part in its multicollinear form, which we trust less, differed from the projected form's by a median of 21%, and had the other sign for 6. In the projected form, second variation came within 10% of self-consistent runs for 56 of the 58 of those that had both."}, "notes": ["In the calculated order, spins are opposed in half of the Ti–Ti pairs at 2.97 Å and in all at 3.43 Å. The real crystal's pattern can be another.", "The anisotropy is for 0 K, and includes the dipolar energy. We haven't tested the orbital moments against measurements.", "The remaining notes are on the crystal's structure and ground state.", "A non-collinear magnetic order, of which none was calculated, may be lower.", "r²SCAN can give a metal moments that are too large, or that the real one lacks, and can choose the wrong order."], "caution": "The crystal's structure or ground state is in some doubt; see the notes after the results.", "structure": {"cell": {"a": 3.426, "b": 15.218, "c": 4.809}, "sites": [["Sc", "4c", 0, 0.0759, 0.25], ["Ti", "4c", 0, 0.7388, 0.25], ["In", "4c", 0, 0.3924, 0.25]], "relaxed_in": "r²SCAN", "starting_structure": "a calculated one from the Alexandria database"}, "values": {"anisotropy_constant_MJ_per_m3": 0.027, "anisotropy_energy_meV_per_magnetic_atom": 0.011, "easy_axis": "[1 0.08 0]", "hard_axis": "[3 −2 0]", "direction_is_clear_of_the_k_point_error": true, "orbital_moments_μB": {"spins along [1 0.08 0]": {"Ti": -0.024}, "spins along c": {"Ti": -0.021}}}, "ground_state": {"method": "r²SCAN", "program": "dft", "energy_above_hull_meV_per_atom": 31, "magnetic_order": "antiferromagnetic"}, "notes_on_the_results": {"notes": ["Spin–orbit coupling is added to the collinear state by second variation. In r²SCAN the spin moments within atomic spheres are Sc ±0.05, Ti ±1.14, In ±0.05 μB.", "The easiest direction is [1 0.08 0]. Spins along c cost 0.0106 meV per magnetic atom more, and along [3 −2 0], the hardest, 0.1376. The barrier between the first two is K = 0.0271 MJ/m³, to within about 0.0057 from the k-points and how they are summed. The order has less symmetry than the crystal, and this is for the domain whose spins are reversed by the shortest step along [1 −1 0] and kept by that along [110].", "In meV per magnetic atom, the energy along c less that along [1 0.08 0] is made of +0.0220 from spin–orbit coupling in second variation with smearing, +0.0011 from removing the smearing and −0.0125 from the dipolar fields between the atoms (without a sample's shape). Half the change in each element's spin–orbit energy is Sc +0.0012, Ti +0.0033, In +0.0158. That splits what two elements cause together equally between them, and would add up to the first part if second order were exact.", "Orbital moments are means over a site's atoms, projected on orthogonalised (Löwdin) atomic orbitals, in second variation, and positive where parallel to the atom's spin.", "The dipolar part is summed over the spin density of the run without spin–orbit coupling. It leaves out each atom's field on itself, taking an atom to be all the points that lie nearest to it. With touching spheres as the atoms, it would be −0.0127 meV per magnetic atom, in place of −0.0125.", "In its projected form, r²SCAN sees the spin density only along the direction that is being tested, so a tilt of the spins away from that direction has no exchange field.", "The finest k-mesh has 1,280 points. The directions' energies are summed on it by tetrahedra, which have no smearing but converge more slowly with the k-mesh. The density, the spin and orbital moments and the elements' shares have a Gaussian smearing of 0.1 eV. The PAW data and the cutoff, of 396 eV, are the defaults of the DFT code.", "The remaining notes are on the crystal's structure and ground state.", "In its magnetic order, a distortion strains the crystal by up to 0.5% and shifts atoms by up to 0.06 Å, which is averaged out in the structure that is given."]}, "run_times": {"this_property": ["r²SCAN single point (12 atoms, 160 k-points, spin-polarised): 13 s on 8 vCPUs (Intel Xeon).", "NumPy and SciPy, dipolar sum over the spin density: 3 s on 8 vCPUs (Intel Xeon).", "r²SCAN single point with force-theorem magnetic anisotropy, continued from the converged state (12 atoms, 160 k-points, 1,280-point k-mesh for the non-self-consistent bands, spin-polarised): 3.1 min on 8 vCPUs (Intel Xeon).", "Together these used 27 vCPU-minutes."]}}